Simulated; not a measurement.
{"formula": "NiPdNpO6", "space_group": "P-31c", "property": "band gap", "method": {"name": "HSE06, without phonons or spin–orbit coupling", "program": "dft", "known_error": "We have no test on such magnets, and in our tests on four magnetic dioxides of actinides HSE06 missed the measured gap by 0.3 eV on average."}, "notes": ["Excitations within a partly filled d shell can absorb light far below this gap.", "Spin–orbit coupling, which is left out, splits a partly filled f shell, and may change this gap markedly.", "The remaining notes are on the crystal's structure and ground state.", "A partly filled 5f shell has several states in r²SCAN, and a calculation can end in one that is up to 0.1 eV per atom above the lowest, with another gap and another ranking of the magnetic orders.", "The ground state's moments on neptunium are the spins alone, without the orbital moments that spin–orbit coupling brings. The real moments on neptunium, and their order, may be quite different, or they may vanish.", "r²SCAN puts the filled 5f levels of neptunium too high and the empty ones too low, so the real gap may be much wider than r²SCAN's, as it was by 1.5 to 2 eV in our tests of three dioxides.", "r²SCAN+U can choose the wrong magnetic order, or give one to a crystal that really has none."], "structure": {"cell": {"a": 5.176, "c": 8.959}, "sites": [["Ni", "2b", 0, 0, 0], ["Pd", "2c", "1/3", "2/3", 0.25], ["Np", "2d", "2/3", "1/3", 0.25], ["O", "12i", 0.0081, 0.3403, 0.1275]], "relaxed_in": "r²SCAN+U (U = 2.4 eV on Ni)", "starting_structure": "a calculated one from the Alexandria database"}, "values": {"band_gap_eV": 2.53, "gap_type": "direct", "valence_top_at": "Γ", "conduction_bottom_at": "Γ", "least_direct_gap_eV": 2.53, "band_gap_with_spin_orbit_eV": null, "sizes_of_the_largest_moments_within_atomic_spheres_μB": {"Ni": 1.72, "Np": 1.09}}, "ground_state": {"method": "r²SCAN+U", "program": "dft", "energy_above_hull_meV_per_atom": 55, "band_gap_eV": 1.38, "band_gap_with_spin_orbit_eV": 1.29, "magnetic_order": "ferromagnetic"}, "notes_on_the_results": {"notes": ["Both edges belong to the majority spin.", "HSE06 with spin–orbit coupling isn't set up here for magnets. The change that the coupling makes in r²SCAN+U would leave a gap of 2.44 eV, but what it does to this partly filled shell there needn't hold in HSE06."]}, "run_times": {"this_property": ["HSE06 single point with band energies, 2 runs (18 atoms, 48 k-points, bands at 3 k-points, spin-polarised): 81 s to 3.0 min each on 16 vCPUs.", "PBEsol+U single point, 6 runs (18 atoms, 18 k-points, spin-polarised): 15 s to 3.3 min each on 4 vCPUs (Intel Xeon), summing to 8.3 min.", "PBEsol+U search for the lowest filling of the orbitals (18 atoms, 18 k-points, spin-polarised, light settings): 3.6 min on 4 vCPUs (Intel Xeon).", "Together these used 1.9 vCPU-hours."]}}